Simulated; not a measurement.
{"formula": "MnOF", "space_group": "Imma", "property": "orbital make-up of the electronic states", "method": {"name": "r²SCAN+U (U = 1.7 eV on Mn), with Löwdin's projections of the states", "program": "our DFT code", "known_error": "In our tests on eleven compounds of Cr to Ni, VASP's U, which acts on other orbitals than our DFT code's, gave the d states 1 to 9 points more of the valence edge, in one made the lowest empty state another band's, and moved the d states' centre up by up to 0.4 eV and the anion's p down by up to 0.6 in the five where those were compared, while another choice of orbitals often changes a share by 10 to 60% of itself."}, "notes": ["Our DFT code projects the states on free atoms' orbitals, made orthogonal by Löwdin's method, and our own script averages over energy, so counts and shares are approximate.", "A shell's centre is the mean energy of the middle 80% of its filled states, over all its element's atoms, and its marks are the means around their 10% and 90% points. Its count includes its share of the bonds, so a formally empty shell has one too.", "What a shell has below the lowest energy that is counted, as in the 2s bands of N, O and F, is left out, so its count can be short.", "Energies are from the valence-band top, and states are counted down to −12 eV. A shell may have gaps between its marks, so its centre is a mean and needn't be a level. Weight in a distant band can pull a mark far out, and the centre too.", "The U lowers the filled states of the shell that it acts on and raises the empty ones, so these figures depend on its size.", "The shares of the highest filled and the lowest empty state are means over any states that are degenerate with them. Those within 0.3 eV can differ, since a flatter band nearby can outweigh that state.", "The rest of the states lies in shells that aren't named, such as most elements' outer s, or in no orbital, as between the atoms. Most metals' empty p shells aren't projected on, so their neighbours' counts and shares take in part of that weight.", "The remaining notes are on the crystal's structure and ground state.", "In our tests on oxides, the gap in r²SCAN with a U missed measured ones by 0.5 eV on average, and was about as often too wide as too narrow.", "r²SCAN+U can choose the wrong magnetic order, or give one to a crystal that really has none."], "caution": "The crystal's structure or ground state is in some doubt; see the notes after the results.", "values": {"filled_shells": {"Mn 3d": {"electrons_per_atom": 4.9, "centre_eV": -2.93, "lower_mark_eV": -5.5, "upper_mark_eV": -0.4}, "O 2p": {"electrons_per_atom": 5.0, "centre_eV": -2.65, "lower_mark_eV": -5.4, "upper_mark_eV": -0.5}, "F 2p": {"electrons_per_atom": 5.7, "centre_eV": -3.99, "lower_mark_eV": -5.6, "upper_mark_eV": -2.0}}, "shares_within_0.3_eV_of_the_valence_band_top_percent": {"Mn 3d": 45, "O 2p": 38, "F 2p": 13, "the rest": 3}, "shares_within_0.3_eV_of_the_conduction_band_bottom_percent": {"Mn 3d": 66, "O 2p": 18, "F 2p": 6, "the rest": 9}, "shares_of_the_highest_filled_state_percent": {"O 2p": 60, "Mn 3d": 38, "the rest": 2}, "shares_of_the_lowest_empty_state_percent": {"Mn 3d": 69, "O 2p": 16, "F 2p": 5, "the rest": 11}}, "structure": {"cell": {"a": 3.757, "b": 4.312, "c": 9.229}, "sites": [["Mn", "4e", 0, 0.25, 0.1342], ["O", "4e", 0, 0.25, 0.3366], ["F", "4e", 0, 0.25, 0.9241]], "relaxed_in": "r²SCAN+U (U = 1.7 eV on Mn)", "starting_structure": "a calculated one from the Materials Project"}, "ground_state": {"method": "r²SCAN+U", "program": "our DFT code", "energy_above_hull_meV_per_atom": 36, "magnetic_order": "antiferromagnetic"}, "notes_on_the_results": {"notes": ["The remaining notes are on the crystal's structure and ground state.", "The crystal's relaxation began in space group C2/m with 6 atoms in the primitive cell, and ended within 0.03 Å of the higher symmetry of space group Imma.", "Another structure of this formula, one from the Materials Project in space group Cmmm, lies 22 meV per atom below the crystal.", "The electrons with a U may settle in several states, and this is the lowest that a search found in this cell."]}, "run_times": {"this_property": ["Our DFT code, r²SCAN+U single point with density of states (12 atoms, 7×7×7 k-mesh, 16×16×16 k-mesh for the density of states, spin-polarised): 45 s on 16 vCPUs (AMD EPYC)."]}}